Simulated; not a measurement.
{"formula": "NaCuPuTeSe2", "space_group": "P2_1/m", "property": "magnetic ground state among collinear orders", "method": {"name": "r²SCAN+rVV10", "program": "dft", "known_error": "On compounds of Ce, Yb and the actinides in our tests, it told rightly whether a magnet has a net moment or is an antiferromagnet in 29 of 41, and gave moments to 30 of 43 that have no magnetic order."}, "notes": ["The moments are spins alone, and a site's is that within a sphere whose radius is about 0.4 of its atom's shortest bond.", "A label such as Se1 counts that element's sites, in the structure's order.", "The values with spin–orbit coupling rest on a further run, with no atom moved and the spins started along c. All the others leave it out. A small change in an actinide's spin doesn't show that the coupling matters little.", "The polarisation is averaged over about 0.1 eV.", "A partly filled 5f shell has several states in r²SCAN, and a calculation can end in one that is up to 0.1 eV per atom above the lowest, with another gap and another ranking of the magnetic orders. In our tests, r²SCAN's volumes for metals with moments on plutonium ran from 6% too small to 10% too large.", "The moments on plutonium are the spins alone, without the orbital moment, which opposes the spin and is usually as large or larger. The real moments on plutonium, and their order, may be quite different, and in many such metals they vanish. With five 5f electrons plutonium's real moment is about 1 μB at most, and with six it is zero, so a larger spin here doesn't mean a larger real moment.", "DFT can miss strong correlation in the 5f bands of plutonium, so the real states at the Fermi level may be quite different.", "r²SCAN+rVV10 can give a metal moments that are too large, or that the real one lacks, and can choose the wrong order."], "caution": "Some of these results are doubtful; see the notes after them.", "values": {"magnetic_order": "ferromagnetic", "kind_of_order_is_decided_in_this_method": false, "net_moment_μB_per_formula_unit": 4.27, "magnetisation_T": 0.32, "site_moments_μB": {"Cu": -0.07, "Pu": 4.44, "Te": -0.07, "Se1": -0.09, "Se2": -0.12}, "spin_polarisation_at_fermi_level_percent": 85, "with_spin_orbit": {"sizes_of_spin_moments_μB": {"Pu": 4.21}, "net_spin_moment_μB_per_formula_unit": 4.13}, "without_it_on_the_same_k_points": {"sizes_of_spin_moments_μB": {"Pu": 4.43}, "net_spin_moment_μB_per_formula_unit": 4.25}, "list_of_orders_from_another_structure_or_filling": [{"order": "spins opposed in none of the Pu–Pu pairs at 4.08 Å, none at 4.20 Å, all at 6.97 Å and none at 7.70 Å", "energy_meV_per_magnetic_atom": -1.0}, {"order": "parallel spins", "energy_meV_per_magnetic_atom": 0}, {"order": "spins opposed in all of the Pu–Pu pairs at 4.08 Å, half at 4.20 Å, half at 6.97 Å and half at 7.70 Å", "energy_meV_per_magnetic_atom": 0.3}, {"order": "spins opposed in none of the Pu–Pu pairs at 4.08 Å, none at 4.20 Å, none at 6.97 Å and all at 7.70 Å", "energy_meV_per_magnetic_atom": 2.4}]}, "structure": {"cell": {"a": 8.224, "b": 4.068, "c": 9.485, "beta": 103.01}, "sites": [["Na", "2e", 0.184, 0.25, 0.2123], ["Cu", "2e", 0.0776, 0.25, 0.579], ["Pu", "2e", 0.675, 0.25, 0.1587], ["Te", "2e", 0.752, 0.25, 0.4875], ["Se", "2e", 0.0902, 0.25, 0.8452], ["Se", "2e", 0.5719, 0.25, 0.8483]], "relaxed_in": "r²SCAN+rVV10", "starting_structure": "a calculated one from the Open Quantum Materials Database"}, "ground_state": {"method": "r²SCAN+rVV10", "program": "dft", "energy_above_hull_meV_per_atom": 50}, "notes_on_the_results": {"notes": ["By their coarse meshes of k-points, the list's energies can be several meV off.", "The runs in the list of orders had another structure, spin state or filling of the orbitals than the ground state, so their energies don't measure the coupling of its spins.", "The magnetic order is undecided, since an order that lay near or below parallel spins in rougher runs has no final run on this structure. The values are for the lowest that has one.", "This is the lowest state found from ten collinear starts. The list's distances and energies, per Pu, are from rougher runs with fewer k-points, on the structure to which parallel spins first relaxed. With the two compared states relaxed and with the full k-points, the best other state (spins opposed in none of the pairs at 4.08 Å, all at 4.20 Å, all at 6.97 Å and all at 7.70 Å) lies 17.6 meV per Pu higher. The list leaves out further states, from +2.9 up.", "Parallel spins gain 24 meV per Pu by a distortion that changes the crystal's symmetry, to which an opposed order led. Much of that gain may come from another filling of the f orbitals, and not from the atoms' moves.", "A distortion to a lower symmetry strains the crystal by up to 0.8% and shifts atoms by up to 0.02 Å, which is averaged out in the structure that is given.", "Another order, which lay 1.0 meV per Pu below parallel spins in the rougher runs, has no final run on this state's structure. So their lead may be smaller."]}}